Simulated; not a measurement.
{"material": "amorphous Si₂N₂O", "defect": "Si in place of N", "method": "These results are calculated by density functional theory, in the hybrid HSE06 unless a key names another functional. The film is modelled by 6 periodic cells, with no surface, which were chosen from 32 for a low energy, a wide gap and few dangling bonds. First the learned potential PET-MAD-S 1.6 quenched 1 from the melt at about 60 K/ps, with springs to keep hot anions from pairing; learned NEP potentials quenched 5 from the melt at about 4 K/ps and a chosen density, with springs against gas molecules, and the learned PET-MAD-S 1.6 annealed those. r²SCAN then aged each by keeping whichever of over 100 local disturbances lowered it, and r²SCAN+rVV10 relaxed it to zero stress. Plain r²SCAN then relaxed its atoms once more. Each site is a random N atom of a cell. The film only relaxes about the defect, and isn't melted or annealed with it, so an impurity that was there during growth may be bonded otherwise. Our plane-wave PAW DFT code relaxed each charge at fixed volume and spin, first in r²SCAN (500 eV) from distorted starts and from the neighbouring charges' structures, and then in HSE06 (450 eV) from the best of those, at the k-point (¼, ¼, ¼), with Γ too for the band edges. Spin–orbit coupling and zero-point motion are left out. Charged cells have Kumagai and Oba's correction, and vertical levels that of Gake et al., both in our own code, with the film's dielectric constants from perturbation theory in r²SCAN, at Γ in one to three of its cells.", "known_error": "In our tests, mostly on vacancies, H and main-group guests in oxides and nitrides, a site's thermodynamic level in HSE06 moved by 0.05 eV in VASP at the same structures (root mean square), by 0.2 in a cell four times as large, and by 0.2 with 60% more starts, which moved a mean of six sites by 0.1. Most hardly moved, and a few by 1 eV or more. Those starts moved HSE06's vertical levels by 0.4 eV, and formation energies in both HSE06 and r²SCAN by 0.2, apart from two sites in Si₃N₄. Where we compared them, HSE06's gaps of such cells lay from about 1.5 eV under measured ones (SiO₂ and AlN) to about 1 over (Nb₂O₅), so whether a level near an edge is in a real film's gap isn't settled.", "check_against_measurements": "We found no measured level of an identified defect in an amorphous nitride. In HSE06, eleven vertical levels in amorphous oxides were 0.9 eV from measured absorption, photoemission and detrapping energies (root mean square), which misses our bar of 0.6, though an absorption also has the attraction that these leave out. The error in a change was 1.2 eV, against 2.1 for predicting none. HSE06's thermodynamic levels in two silicate glasses failed against redox potentials in melts: under 80% of pairs were in order, and changes were worse than predicting none. A melt compensates each charge and these cells don't, and the errors follow the defect's charge, by about 1 eV for each unit.", "warnings": ["Some of these results are doubtful; see the notes after them."], "definitions": "A level is the Fermi level at which two relaxed charges are equal in energy, whatever barrier lies between them. A vertical level keeps the atoms of its first charge, and has no attraction between electron and hole. Each method's edges are its own highest filled and lowest empty levels of the same cell with nothing added. They can be tail states, and they and the film's own traps can lie on the miscoordinated atoms that a fast quench leaves. U is the level at which a charge gains an electron less that at which it loses one. It is given only at sites where every carrier is on or beside the defect, so its mean needn't be the difference of the mean levels. A carrier counts as spread if under about half of it lies in a sphere of 15 atoms' volume. So small a cell can't hold a shallow, hydrogen-like state. A state with no unpaired electron is spin-restricted. Each method has its own state of each charge, which is the lowest that it found, except that one with a spread carrier has to be 0.7 eV lower to count, and one with a carrier trapped elsewhere 0.5 eV. Charges that weren't tried can be lower, as the film itself can trap further carriers. A bond is any contact within 0.45 Å of the covalent radii's sum that no third atom bridges at over 80°. Formation energies have the Fermi level at the method's own valence edge, and exchange atoms with Si and N₂ molecules. They leave out what the glass itself gained, where undoing the defect shows a gain. An atom's spin or share is that in its Voronoi cell.", "charges_tried": ["+2", "+1", "0", "−1"], "site": "5 of 6", "place_angstrom": [10.79, 10.63, 2.88], "bonds_of_the_N_that_was_there_in_r2scan": "Si at 1.81, Si at 1.83, Si at 1.85, Si at 1.94 Å", "the_host_cells_atoms_by_number_of_bonds_in_r2scan": {"N": {"2": 1, "3": 41, "4": 2}, "O": {"2": 22}, "Si": {"4": 43, "5": 1}}, "structure_before_relaxing_made_from_the_r2scan_host": {"lattice_angstrom": [[11.337, 0.254, -0.166], [0.25, 10.984, -0.148], [-0.163, -0.148, 10.613]], "positions_angstrom": {"N1": [8.77, 9.13, 2.86], "N2": [8.17, 6.69, 4.06], "N3": [2.21, 6.44, 2.21], "N4": [10.74, 3.15, 1.56], "N5": [10.92, 9.67, 0.27], "N6": [0.51, 2.91, 10.1], "N7": [9.17, 7.46, 9.51], "N8": [11.46, 5.09, 3.51], "N9": [9.17, 4.62, 10.14], "N10": [5.64, 9.97, 2.73], "N11": [2.77, 4.83, 10.33], "N12": [8.68, 7.69, 6.68], "N13": [3.48, 1.18, 2.65], "N14": [6.34, 8.63, 5.38], "N15": [7.32, 0.22, 6.13], "N16": [9.13, 4.55, 5.44], "N17": [8.39, 0.29, 0.86], "N18": [7.36, 4.24, 8.06], "N19": [2.13, 9.41, 2.17], "N20": [6.39, 2.25, 1.66], "N21": [6.63, 4.73, 0.22], "N22": [3.69, 10.61, 0.24], "N23": [2.83, 3.4, 8.26], "N24": [6.66, 5.74, 5.85], "N25": [4.66, 9.15, 8.93], "N26": [-0.02, 8.02, 7.86], "N27": [7.24, 9.33, 8.19], "N28": [7.6, 2.59, 5.81], "N29": [10.2, 1.32, 5.37], "N30": [10.31, 1.21, 9.96], "N31": [4.44, 4.2, 2.03], "N32": [9.78, 2.94, 7.61], "N33": [3.45, 2.3, 0.21], "N34": [5.73, 0.41, 10.11], "N35": [-0.3, 5.66, 1.09], "N36": [4.19, 8.08, 0.94], "N37": [4.15, 10.43, 4.59], "N38": [1.0, 0.55, 1.45], "N39": [5.65, 1.64, 4.31], "N40": [7.08, 4.03, 3.27], "N41": [8.21, 1.09, 3.54], "N42": [3.41, 0.74, 8.56], "N43": [2.04, 3.66, 2.07], "O44": [8.64, 6.83, 1.38], "O45": [0.62, 1.98, 3.82], "O46": [2.84, 9.79, 6.75], "O47": [6.75, 6.8, 8.35], "O48": [4.02, 7.91, 3.65], "O49": [6.67, 9.06, 0.22], "O50": [5.06, 2.29, 6.97], "O51": [0.52, 1.46, 7.72], "O52": [2.27, 8.54, 9.3], "O53": [2.73, 1.44, 6.12], "O54": [5.36, 10.58, 6.89], "O55": [0.43, 7.13, 10.02], "O56": [11.25, 7.84, 2.88], "O57": [0.29, 3.57, 5.98], "O58": [11.05, 6.5, 5.73], "O59": [10.46, 8.98, 5.14], "O60": [1.41, 10.69, 4.75], "O61": [4.72, 5.31, 7.98], "O62": [9.66, 9.9, 8.8], "O63": [2.25, 6.2, 8.05], "O64": [7.69, 2.3, 9.94], "O65": [6.42, 7.59, 2.35], "Si66": [3.5, 2.73, 1.89], "Si67": [10.39, 7.86, 6.36], "Si68": [8.01, 7.57, 2.63], "Si69": [0.58, 3.35, 2.93], "Si70": [7.11, 1.43, 0.35], "Si71": [10.76, 5.04, 5.11], "Si72": [2.3, 3.22, 9.9], "Si73": [8.93, 10.81, 2.35], "Si74": [6.29, 5.47, 7.53], "Si75": [9.74, 10.73, 10.17], "Si76": [7.59, 3.95, 9.79], "Si77": [2.58, -0.01, 1.77], "Si78": [4.69, 0.44, 3.59], "Si79": [3.08, 7.94, 2.29], "Si80": [6.16, 4.05, 1.64], "Si81": [10.33, 8.99, 3.55], "Si82": [6.17, 1.63, 5.98], "Si83": [8.44, 3.68, 6.85], "Si84": [0.15, 1.75, 0.7], "Si85": [1.32, 7.36, 8.69], "Si86": [10.75, 4.36, 0.34], "Si87": [8.49, 1.17, 5.27], "Si88": [0.49, 6.15, 2.53], "Si89": [9.52, 6.41, 0.11], "Si90": [6.78, 9.85, 6.6], "Si91": [10.94, 2.48, 6.42], "Si92": [6.19, 9.74, 9.46], "Si93": [2.82, 10.85, 5.51], "Si94": [10.83, 2.22, 8.73], "Si95": [7.42, 7.27, 5.51], "Si96": [6.92, 2.29, 3.3], "Si97": [4.01, 0.77, 10.15], "Si98": [7.69, 5.04, 4.53], "Si99": [-0.05, 0.58, 4.32], "Si100": [3.54, 8.89, 10.19], "Si101": [3.5, 2.04, 7.45], "Si102": [8.02, 7.8, 8.29], "Si103": [5.09, 9.05, 4.19], "Si104": [0.59, 9.96, 1.65], "Si105": [10.56, 8.5, 9.36], "Si106": [3.0, 5.06, 1.48], "Si107": [4.04, 10.19, 7.76], "Si108": [3.27, 5.05, 8.63], "Si109": [5.71, 8.76, 1.49], "Si110": [10.79, 10.63, 2.88]}}, "gap_in_hse06_ev": 4.71, "gap_in_r2scan_ev": 3.81, "levels": [{"charges": "+2/+1", "above_valence_edge_in_hse06_ev": 0.31, "below_conduction_edge_in_hse06_ev": 4.4, "above_valence_edge_in_r2scan_ev": -0.27}, {"charges": "+1/0", "above_valence_edge_in_hse06_ev": 1.74, "below_conduction_edge_in_hse06_ev": 2.98, "above_valence_edge_in_r2scan_ev": 1.11}, {"charges": "0/−1", "above_valence_edge_in_hse06_ev": 1.41, "below_conduction_edge_in_hse06_ev": 3.3, "above_valence_edge_in_r2scan_ev": 0.86}, {"charges": "+1/−1", "above_valence_edge_in_hse06_ev": 1.57, "below_conduction_edge_in_hse06_ev": 3.14, "above_valence_edge_in_r2scan_ev": 0.98}], "vertical_levels": [{"from_charge": "+2", "to_charge": "+1", "above_valence_edge_in_hse06_ev": 1.66, "below_conduction_edge_in_hse06_ev": 3.05}, {"from_charge": "+1", "to_charge": "0", "above_valence_edge_in_hse06_ev": 2.81, "below_conduction_edge_in_hse06_ev": 1.9}, {"from_charge": "0", "to_charge": "+1", "above_valence_edge_in_hse06_ev": 0.67, "below_conduction_edge_in_hse06_ev": 4.04}, {"from_charge": "0", "to_charge": "−1", "above_valence_edge_in_hse06_ev": 3.19, "below_conduction_edge_in_hse06_ev": 1.52}], "u_by_charge_in_hse06_ev": {"+1": 1.43, "0": -0.32}, "states_in_hse06": [{"charge": "+2", "unpaired_electrons": 1, "carriers": "on or beside the defect", "lowest_of_the_charges_tried_at_fermi_levels": "below 0.31 eV", "formation_energy_in_r2scan_ev": 6.54, "correction_included_in_hse06_ev": 1.09, "bonds_of_the_added_Si": "N at 1.84, N at 1.94, Si at 2.29 Å", "new_bonds_between_anions": ["N4–Si110 at 1.94 Å", "N41–Si110 at 1.84 Å"], "shortest_new_or_shortened_unbridged_contacts_between_the_films_cations": ["Si81–Si104 at 2.39 Å"], "atoms_with_most_spin": [{"atom": "Si110", "spin": 0.48}, {"atom": "N17", "spin": 0.15, "from_the_added_atom_angstrom": 2.6, "bonds": "Si at 1.78, Si at 1.79, Si at 1.81 Å"}], "other_minima": [{"uncorrected_energy_over_this_in_hse06_ev": 0.16, "unpaired_electrons": 1}], "unpaired_electrons_tried_in_either_method": [1, 3], "starts": {"HSE06": 2, "r²SCAN": 16}, "largest_force_ev_per_angstrom": 0.035, "relaxed_positions_of_atoms_that_moved_over_0.15_angstrom": {"N4": [10.7, 2.98, 1.79], "N6": [0.44, 2.82, 10.25], "N10": [6.11, 10.15, 2.63], "N17": [8.14, 0.23, 0.93], "N22": [3.55, 10.59, 0.18], "N29": [10.26, 1.47, 5.46], "N30": [10.22, 1.16, 10.12], "N37": [4.24, 10.4, 4.38], "N38": [0.94, 0.45, 1.7], "O45": [0.96, 2.23, 4.11], "O46": [2.94, 9.75, 6.57], "O48": [4.24, 7.93, 3.53], "O51": [0.47, 1.51, 7.87], "O56": [11.16, 7.72, 2.88], "O57": [0.28, 3.7, 6.18], "O60": [1.43, 10.77, 4.62], "O62": [9.58, 9.88, 8.96], "Si69": [0.72, 3.41, 3.07], "Si73": [7.93, 10.54, 2.37], "Si75": [9.66, 10.66, 10.37], "Si81": [10.48, 9.1, 3.42], "Si84": [0.18, 1.62, 0.79], "Si86": [10.71, 4.25, 0.45], "Si91": [10.95, 2.6, 6.58], "Si93": [2.88, 10.84, 5.35], "Si94": [10.71, 2.17, 8.86], "Si99": [0.06, 0.89, 4.37], "Si103": [5.24, 9.03, 4.18], "Si104": [0.53, 9.78, 1.87], "Si109": [5.81, 8.69, 1.39], "Si110": [10.08, 12.42, 2.41]}}, {"charge": "+1", "unpaired_electrons": 0, "carriers": "on or beside the defect", "lowest_of_the_charges_tried_at_fermi_levels": "above 0.31 eV and below 1.57 eV", "formation_energy_in_r2scan_ev": 6.28, "correction_included_in_hse06_ev": 0.32, "bonds_of_the_added_Si": "N at 1.83, Si at 2.20, Si at 2.25, Si at 2.57, Si at 2.65 Å", "new_bonds_between_anions": ["N41–Si110 at 1.83 Å"], "unpaired_electrons_tried_in_either_method": [0, 2], "starts": {"HSE06": 2, "r²SCAN": 17}, "largest_force_ev_per_angstrom": 0.029, "relaxed_positions_of_atoms_that_moved_over_0.15_angstrom": {"N1": [8.63, 9.02, 2.83], "N4": [10.8, 3.26, 1.71], "N6": [0.45, 3.12, 10.03], "N8": [11.52, 5.21, 3.59], "N10": [6.02, 10.07, 2.62], "N17": [8.07, 0.09, 0.89], "N22": [3.53, 10.62, 0.21], "N29": [10.27, 1.49, 5.55], "N30": [10.15, 1.22, 10.2], "N32": [9.73, 2.95, 7.8], "N37": [4.23, 10.42, 4.4], "N38": [0.89, 0.45, 1.69], "N41": [8.27, 0.85, 3.55], "O45": [0.88, 2.28, 4.06], "O46": [2.93, 9.78, 6.6], "O48": [4.19, 7.96, 3.54], "O51": [0.49, 1.49, 7.94], "O57": [0.28, 3.69, 6.2], "O59": [10.35, 9.05, 5.02], "Si68": [7.99, 7.4, 2.63], "Si69": [0.68, 3.49, 3.01], "Si73": [7.81, 10.44, 2.32], "Si75": [9.6, 10.67, 10.3], "Si81": [10.25, 9.08, 3.42], "Si84": [-0.44, 1.44, 1.32], "Si87": [8.58, 1.16, 5.42], "Si91": [10.95, 2.6, 6.67], "Si94": [10.8, 2.25, 8.98], "Si99": [0.09, 0.92, 4.47], "Si104": [0.62, 9.77, 1.62], "Si109": [5.72, 8.63, 1.39], "Si110": [10.17, 11.54, 2.68]}}, {"charge": "0", "unpaired_electrons": 1, "carriers": "on or beside the defect", "formation_energy_in_r2scan_ev": 7.39, "bonds_of_the_added_Si": "N at 1.82, Si at 2.21, Si at 2.23, Si at 2.60 Å", "new_bonds_between_anions": ["N41–Si110 at 1.82 Å"], "shortest_new_or_shortened_unbridged_contacts_between_the_films_cations": ["Si81–Si104 at 2.43 Å"], "atoms_with_most_spin": [{"atom": "Si110", "spin": 0.32}, {"atom": "Si104", "spin": 0.16, "from_the_added_atom_angstrom": 2.7, "bonds": "N at 1.70, N at 1.74, N at 1.78, Si at 2.43 Å"}, {"atom": "Si81", "spin": 0.12, "from_the_added_atom_angstrom": 2.6, "bonds": "O at 1.64, O at 1.64, N at 1.77, Si at 2.43, Si at 2.60 Å"}], "unpaired_electrons_tried_in_either_method": [1], "starts": {"HSE06": 1, "r²SCAN": 21}, "largest_force_ev_per_angstrom": 0.02, "relaxed_positions_of_atoms_that_moved_over_0.15_angstrom": {"N4": [10.82, 3.25, 1.69], "N6": [0.45, 3.12, 10.0], "N10": [6.03, 10.07, 2.63], "N17": [8.05, 0.11, 0.88], "N22": [3.49, 10.62, 0.18], "N29": [10.24, 1.49, 5.54], "N30": [10.16, 1.22, 10.2], "N32": [9.72, 2.94, 7.8], "N34": [5.57, 0.41, 10.13], "N37": [4.21, 10.4, 4.4], "N38": [0.86, 0.41, 1.77], "O45": [0.87, 2.24, 4.07], "O46": [2.93, 9.76, 6.6], "O48": [4.22, 7.94, 3.53], "O51": [0.47, 1.48, 7.93], "O56": [11.12, 7.73, 2.9], "O57": [0.27, 3.68, 6.22], "O59": [10.41, 9.08, 4.99], "Si67": [10.37, 8.0, 6.27], "Si69": [0.69, 3.44, 3.01], "Si73": [7.87, 10.45, 2.34], "Si75": [9.62, 10.66, 10.32], "Si81": [10.37, 9.12, 3.35], "Si84": [-0.45, 1.41, 1.34], "Si87": [8.55, 1.2, 5.41], "Si91": [10.93, 2.59, 6.66], "Si94": [10.79, 2.24, 8.98], "Si97": [3.86, 0.76, 10.1], "Si99": [0.04, 0.89, 4.45], "Si104": [0.54, 9.71, 1.8], "Si109": [5.75, 8.63, 1.38], "Si110": [10.05, 11.62, 2.68]}}, {"charge": "−1", "unpaired_electrons": 0, "lowest_of_the_charges_tried_at_fermi_levels": "above 1.57 eV", "formation_energy_in_r2scan_ev": 8.25, "correction_included_in_hse06_ev": 0.15, "bonds_of_the_added_Si": "N at 1.71, Si at 2.29, Si at 2.30, Si at 2.32 Å", "new_bonds_between_anions": ["N41–Si110 at 1.70 Å"], "shortest_new_or_shortened_unbridged_contacts_between_the_films_cations": ["Si81–Si104 at 2.39 Å"], "other_minima": [{"uncorrected_energy_over_this_in_hse06_ev": 0.06, "unpaired_electrons": 0}], "unpaired_electrons_tried_in_either_method": [0], "starts": {"HSE06": 2, "r²SCAN": 10}, "largest_force_ev_per_angstrom": 0.006, "relaxed_positions_of_atoms_that_moved_over_0.15_angstrom": {"N1": [8.76, 8.81, 2.66], "N4": [10.78, 3.22, 1.7], "N6": [0.45, 3.15, 10.03], "N10": [6.08, 10.02, 2.6], "N17": [8.01, 0.0, 0.58], "N18": [7.39, 4.39, 8.21], "N22": [3.38, 10.6, 0.14], "N28": [7.52, 2.7, 6.09], "N29": [10.3, 1.42, 5.69], "N30": [10.17, 1.22, 10.21], "N32": [9.75, 2.98, 7.84], "N33": [3.29, 2.28, 0.14], "N34": [5.51, 0.42, 10.18], "N37": [4.25, 10.43, 4.37], "N38": [0.78, 0.39, 1.84], "N40": [6.93, 4.14, 3.37], "N41": [8.46, 1.82, 3.82], "O44": [8.61, 6.5, 1.39], "O45": [0.75, 2.13, 4.06], "O46": [2.99, 9.75, 6.56], "O48": [4.23, 7.96, 3.52], "O49": [6.64, 8.94, 0.11], "O51": [0.52, 1.51, 8.01], "O52": [2.33, 8.42, 9.13], "O56": [11.23, 7.66, 2.96], "O57": [0.28, 3.67, 6.22], "O59": [10.36, 9.01, 4.97], "O65": [6.43, 7.46, 2.27], "Si68": [8.02, 7.28, 2.61], "Si73": [8.09, 10.25, 2.07], "Si77": [2.41, -0.08, 1.78], "Si78": [4.81, 0.5, 3.45], "Si81": [10.38, 8.98, 3.33], "Si83": [8.46, 3.76, 7.04], "Si84": [-0.57, 1.35, 1.41], "Si87": [8.59, 1.44, 5.49], "Si91": [10.98, 2.59, 6.71], "Si93": [2.88, 10.84, 5.34], "Si94": [10.8, 2.27, 9.02], "Si96": [6.96, 2.43, 3.38], "Si97": [3.8, 0.74, 10.09], "Si98": [7.65, 5.01, 4.67], "Si99": [-0.06, 0.76, 4.48], "Si103": [5.26, 9.07, 4.13], "Si104": [0.46, 9.7, 1.85], "Si109": [5.74, 8.61, 1.39], "Si110": [9.69, 11.73, 2.77]}}], "notes_on_the_results": {"warnings": ["In Si₃N₄, in both HSE06 and r²SCAN, a longer search lowered a few sites of defects in place of N by 2 eV or more, as the network rebonded about them, so these formation energies are the least settled."]}}